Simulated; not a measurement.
{"formula": "Sr3SmRhO6", "space_group": "R-3c", "property": "lattice thermal conductivity", "of": {"temperature_K": 600}, "method": {"name": "the phonons' Boltzmann equation with three-phonon, four-phonon and isotope scattering, and wave-like tunnelling between branches, on forces from r²SCAN", "program": "Our DFT code, phono3py 4.13 and FourPhonon 1.3, with our own scripts for the force constants", "known_error": "In our test of r²SCAN near 300 K on 7 crystals with such strongly damped phonons, it was typically a factor of 1.4 from the measured value, and mostly too low."}, "notes": ["The crystal is taken as perfectly ordered, and any mixing of its elements on one kind of site, as in a solid solution, would usually lower the conductivity, and greatly if their masses differ widely.", "The conductivity is a mean over directions, for the perfect lattice as it is at 0 K, whether or not that survives to this temperature.", "The force constants were fitted to the forces in 64 randomly displaced supercells, with Born charges found by perturbation theory in our DFT code with r²SCAN.", "The strongest bonds set the cubic forces' share, which says little of a loosely held atom.", "The carriers' medians are weighted by the heat that each mode carries, and that of the free path needn't be the product of the other two. These medians follow whichever modes still carry the heat, so more scattering can raise them.", "Branches are counted from the lowest at each wavevector.", "The phonons' mesh has 375 wavevectors, and a listed mode's share of the heat is that of all its equivalent wavevectors together. The modes nearest Γ also stand for the longer waves that the mesh misses, so their shares, and those of the lowest frequencies, depend on the mesh.", "Tunnelling between branches is in the conductivity, and is left out of the shares of the heat and of the medians.", "The 4f levels of Sm, which scatter phonons and hold heat in a real crystal, are left out.", "Wavevectors q are in the reciprocal axes of the conventional cell.", "Our tests of these vibrations against measurement had no crystal with a partly filled 4f shell in the core.", "The remaining notes are on the crystal's structure and ground state.", "Sm is calculated as trivalent, with its 4f electrons held in the core, so their moment and levels are left out. Its PAW file is pslibrary's, regenerated with an added f projector that was set by agreement with VASP.", "Sm's empty 4f level may really lie below the conduction band, and narrow the gap.", "The gap in r²SCAN is usually too narrow, unless a real 4f level lies inside it."], "caution": "Some of these results are doubtful; see the notes after them.", "values": {"conductivity_W_per_m_K": 2.5, "conductivity_by_axis_W_per_m_K": {"a": 2.1, "b": 2.1, "c": 3.5}, "isotopically_pure_conductivity_W_per_m_K": 2.5, "conductivity_in_100_nm_grains_W_per_m_K": 2.2, "conductivity_by_axis_within_one_100_nm_grain_W_per_m_K": {"a": 1.8, "b": 1.8, "c": 2.9}, "frequency_below_which_heat_is_carried_in_100_nm_grains_cm-1": {"50%": 76, "90%": 205}, "percent_of_heat_by_the_lowest_three_branches_in_100_nm_grains": 63, "lattice_thermal_diffusivity_mm2_per_s": 0.93, "isochoric_heat_capacity_MJ_per_m3_K": 2.73, "heat_carriers": {"median_free_path_nm": 12, "median_speed_km_per_s": 2.9, "median_lifetime_ps": 3.5, "percent_of_heat_capacity_that_carries_half_the_heat": 0.87}, "frequency_below_which_heat_is_carried_cm-1": {"50%": 65, "90%": 183}, "percent_of_heat_by_frequency_cm-1": {"0 to 50": 36, "50 to 100": 40, "100 to 150": 10, "150 to 200": 5, "200 to 250": 3, "250 to 300": 1, "over 300": 5}, "percent_of_heat_by_branch": {"1": 20, "2": 24, "3": 26, "4": 5, "5": 4, "6": 1, "7 to 66": 20}, "modes_that_carry_the_most_heat": [{"branch": 3, "at": "q = (1/5, 0, 0)", "equivalent_wavevectors": 6, "frequency_cm-1": 41, "speed_km_per_s": 5.1, "lifetime_ps": 9.9, "percent_of_heat": 5.3}, {"branch": 3, "at": "q = (0, 0, 1/5)", "equivalent_wavevectors": 2, "frequency_cm-1": 37, "speed_km_per_s": 6.3, "lifetime_ps": 24, "percent_of_heat": 4.7}, {"branch": 2, "at": "q = (1/5, 0, 0)", "equivalent_wavevectors": 6, "frequency_cm-1": 25, "speed_km_per_s": 3.2, "lifetime_ps": 14, "percent_of_heat": 3.0}, {"branch": 1, "at": "q = (1/5, 0, 0)", "equivalent_wavevectors": 6, "frequency_cm-1": 22, "speed_km_per_s": 2.9, "lifetime_ps": 18, "percent_of_heat": 3.0}, {"branch": 3, "at": "q = (0, 1/5, 1/5)", "equivalent_wavevectors": 6, "frequency_cm-1": 53, "speed_km_per_s": 5.4, "lifetime_ps": 5.8, "percent_of_heat": 2.8}, {"branch": 3, "at": "q = (1/5, 0, 1/5)", "equivalent_wavevectors": 6, "frequency_cm-1": 56, "speed_km_per_s": 5.5, "lifetime_ps": 5.5, "percent_of_heat": 2.7}, {"branch": 2, "at": "q = (0, 1/5, 1/5)", "equivalent_wavevectors": 6, "frequency_cm-1": 32, "speed_km_per_s": 3.3, "lifetime_ps": 15, "percent_of_heat": 2.6}, {"branch": 2, "at": "q = (1/5, 0, 1/5)", "equivalent_wavevectors": 6, "frequency_cm-1": 32, "speed_km_per_s": 3.2, "lifetime_ps": 15, "percent_of_heat": 2.5}], "heat_capacity_weighted_anharmonic_linewidth_percent_of_frequency": 4.3, "cubic_forces_at_classical_thermal_displacements_percent_of_harmonic": 21, "four_phonon_percent_of_heat_carrying_phonons_scattering": 9, "tunnelling_percent_of_conductivity": 21}, "structure": {"cell": {"a": 9.808, "c": 11.466}, "sites": [["Sr", "18e", 0.3698, 0, 0.25], ["Sm", "6a", 0, 0, 0.25], ["Rh", "6b", 0, 0, 0], ["O", "36f", 0.0235, 0.1816, 0.3908]], "relaxed_in": "r²SCAN", "starting_structure": "a calculated one from the Materials Project"}, "ground_state": {"method": "r²SCAN", "program": "our DFT code", "energy_above_hull_meV_per_atom": 0, "magnetic_order_without_4f_moments": "none"}, "notes_on_the_results": {"notes": ["The conductivity would be 8% higher without four-phonon scattering, and unchanged in the relaxation-time approximation.", "Our own correction for the longest sound waves, which phono3py's mesh samples poorly, gives 10% of the conductivity.", "The grains' walls are taken to scatter every phonon. The conductivity in grains includes 0.54 W/(m K) of tunnelling, which was calculated again with the walls' scattering added to the modes' widths. The values by axis within one grain include tunnelling.", "Tunnelling isn't calculated again for the mean values without four-phonon scattering and with one isotope of each element, but is held at 0.54 W/(m K).", "By the fitted force constants, the lowest optical mode at Γ is 90 cm⁻¹, moving the atoms mostly perpendicular to c, with 65% of its kinetic energy on Sm and 26% on Sr; and the lowest mode of the waves that double the cell, at q = (1/2, 0, 1/2), is 64 cm⁻¹, moving the atoms mostly perpendicular to c, with 42% of its kinetic energy on Sr, 35% on Sm, 13% on O and 10% on Rh. A mode can be low because its atoms are heavy, so these shares needn't show which atom is held most loosely.", "At 600 K its phonons are strongly damped. Heat then also shifts their frequencies, which is left out, and can change the value by a third or more.", "A separate calculation of its harmonic spectrum, by frozen waves, found no imaginary mode at its own wavevectors."]}, "run_times": {"this_property": ["Drawing of randomly displaced supercells: 3 s on 4 vCPUs (AMD EPYC).", "Our DFT code, r²SCAN single point, 56 runs: from 9 s (66 atoms, 2×2×2 k-mesh) to 38 s (110 atoms, 2×2×2 k-mesh) on 16 vCPUs (AMD EPYC), summing to 17 min.", "Our DFT code, r²SCAN single point, 12 runs (66 atoms, 4 k-points): 28 to 31 s each on 4 vCPUs (AMD EPYC), summing to 6.0 min.", "Our DFT code, r²SCAN DFPT permittivity and Born charges with their ground state (22 atoms, 54 k-points, 96-point k-mesh for the field's response in a reduced basis): 3.3 min on 16 vCPUs (AMD EPYC).", "phono3py and FourPhonon, phonon Boltzmann transport with three-phonon scattering and randomly sampled four-phonon processes, after a fit of force constants to given forces (22 atoms, 375 three-phonon q-points): 4.9 min on 16 vCPUs (Intel Xeon).", "Together these used 7.1 vCPU-hours."]}}